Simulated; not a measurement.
{"formula": "GaAl2N3", "space_group": "Cm", "property": "point defect", "of": {"defect": "interstitial H"}, "method": {"name": "DD-RSH-CAM supercell at one k-point, with the atoms held where r²SCAN left them after a search in PBEsol, and corrected for its size", "program": "VASP 6.6.1, with our DFT code for the band gap and the permittivities, and pydefect 0.10.1 for the correction", "known_error": "Hydrogen's levels were 0.13 eV from measured ones on average in eight semiconductors, though in wide gaps it came out deep where a shallow state is also seen."}, "notes": ["Charges from +1 to −1 were calculated, in a supercell of 96 atoms whose images lie 9.7 Å apart. There, at one mean-value k-point, away from Γ, VASP relaxed eleven defect structures with PBEsol, and then, with r²SCAN, the best at each charge that the defect held. A relaxation stops, often at its first step in the second functional, once it is predicted to gain under 4 meV more in the first or 8 meV in the second, and that gain is counted. One that runs out of steps may have up to 50 meV left. The size correction (after Kumagai and Oba) uses a static permittivity of 8.3 to 9.5 by axis.", "Only its likeliest places were calculated, so a lower one may have been missed. Only the nearest neighbours are listed, so longer bonds may be left out.", "The remaining notes are on the crystal's structure and ground state.", "The gap in r²SCAN is typically 20 to 30% too narrow, by our tests."], "structure": {"cell": {"a": 11.475, "b": 3.131, "c": 7.414, "beta": 104.81}, "sites": [["Ga", "2a", 0, 0, 0], ["Ga", "2a", 0.3325, 0, 0.6641], ["Al", "2a", 0.0556, 0, 0.6086], ["Al", "2a", 0.3866, 0, 0.2773], ["Al", "2a", 0.6655, 0, 0.3325], ["Al", "2a", 0.7208, 0, 0.945], ["N", "2a", 0.1281, 0, 0.8691], ["N", "2a", 0.1785, 0, 0.4785], ["N", "2a", 0.4621, 0, 0.5367], ["N", "2a", 0.5144, 0, 0.1574], ["N", "2a", 0.7913, 0, 0.2067], ["N", "2a", 0.8451, 0, 0.8202]], "relaxed_in": "r²SCAN", "starting_structure": "a calculated one from the Materials Project"}, "values": {"host_band_gap_eV": 5.42, "stable_charges": [1, -1], "transition_levels": [{"charges": "+1/-1", "above_valence_band_eV": 3.53, "below_conduction_band_eV": 1.89}]}, "ground_state": {"method": "r²SCAN", "program": "our DFT code", "energy_above_hull_meV_per_atom": 6, "magnetic_order": "none"}, "notes_on_the_results": {"notes": ["VASP then ran DD-RSH-CAM on three of the defect's structures and on the perfect cell, with the atoms held. Those are the states that were stable in r²SCAN or might become so, and the hybrid hasn't tested any other charge. The valence-band top is the perfect cell's highest level, moved by r²SCAN's step from its k-point to the true top, and the gap of 5.4 eV is DD-RSH-CAM's by our DFT code. DD-RSH-CAM's share of exact exchange falls from 100% at short range to 22% at long range, which is the inverse of the crystal's electronic permittivity, and is half way between at 0.3 Å.", "As the Fermi level rises through the gap, the defect's charge goes from +1 to −1. (+1/−1) lies 3.53 eV above the valence-band top and 1.89 eV below the conduction-band bottom. It takes more than one electron at once (negative U), and there the charge 0 lies 0.86 eV higher.", "Counting from the valence-band top, the study from r²SCAN's energies, in HSE06's gap of 4.7 eV, has (+1/−1) at 2.91 eV. That puts (+1/−1) 1.77 eV below HSE06's conduction-band bottom.", "At a charge of +1, it has 1 N at 1.04 Å. At a charge of −1, it has 3 Al at 1.74 to 1.76 Å."]}, "run_times": {"this_property": ["Our DFT code, r²SCAN DFPT permittivity and Born charges with their ground state (12 atoms, 81 k-points, further k-points of its own for the field's response): 15 s on 4 vCPUs (AMD EPYC).", "Our DFT code, RPA@r²SCAN dielectric matrix at one q-point with its ground state (12 atoms, 9 k-points, 1,156 empty bands, 150 eV screening cutoff): 21 s on 16 vCPUs (AMD EPYC).", "Our DFT code, DD-RSH-CAM single point (12 atoms, 48 k-points): 32 s on 16 vCPUs (AMD EPYC).", "Our DFT code, r²SCAN single point (12 atoms, 81 k-points): 15 s on 4 vCPUs (AMD EPYC 7R13).", "Our DFT code, HSE06 single point (12 atoms, 48 k-points): 28 s on 16 vCPUs (AMD EPYC).", "Our DFT code, r²SCAN single point with band energies (12 atoms, 162 k-points, bands at 4 k-points): 13 s on 4 vCPUs (AMD EPYC).", "Our DFT code, r²SCAN DFPT Γ-point phonons, permittivity and Born charges with their ground state (12 atoms, 81 k-points, further k-points of its own for the field's response): 54 s on 4 vCPUs (Intel Xeon 6975P-C).", "pydefect, finite-size charge corrections, 13 runs: 2 to 3 s each on 4 vCPUs (AMD EPYC), summing to 28 s.", "Its runs, timed or not, include those on the perfect crystal, and the semilocal search for the defect's structures."]}}